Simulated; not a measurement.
{"formula": "Fe2Rh9Cu", "space_group": "P4/mmm", "property": "Bader charges", "method": {"name": "r²SCAN, with Bader's analysis of the density", "program": "our DFT code", "known_error": "In our tests on over 100 crystals, our DFT code's and VASP's mean charges of an element differed by 0.01 e in the median, and by about 0.3 e at most, in perchlorates, where our DFT code's match a calculation with all the electrons."}, "notes": ["Sites are numbered by element in the order of the structure's list, and are given only where an element's atoms differ by 0.05 e or more.", "A Bader charge is not an oxidation state: in a salt it's usually smaller, and in an alloy it also counts how the atoms share the space.", "Our own script averages the atoms' charges, and gives any maximum of the density on a bond between two like atoms of a non-metal or metalloid to those atoms.", "Electrons between the atoms, as in an electride, count as an atom's unless the density has a maximum there.", "The remaining notes are on the crystal's structure and ground state.", "r²SCAN puts the magnetic metals Cr, Fe and Co too low in energy beside many of their compounds, so one that has been made can seem unstable, most of all where that element is among its competing phases.", "r²SCAN can give a metal moments that are too large, or that the real one lacks, and can choose the wrong order."], "caution": "The crystal's structure or ground state is in some doubt; see the notes after the results.", "structure": {"cell": {"a": 3.772, "c": 11.334}, "sites": [["Fe", "2g", 0, 0, 0.3317], ["Rh", "1c", 0.5, 0.5, 0], ["Rh", "2e", 0, 0.5, 0.5], ["Rh", "2h", 0.5, 0.5, 0.3333], ["Rh", "4i", 0, 0.5, 0.1667], ["Cu", "1a", 0, 0, 0]], "relaxed_in": "r²SCAN", "starting_structure": "a calculated one from the Alexandria database"}, "values": {"mean_charges_e": {"Fe": 0.8, "Rh": -0.21, "Cu": 0.26}, "charges_of_unlike_sites_e": {"Rh1": -0.12, "Rh2": -0.26, "Rh3": -0.25, "Rh4": -0.18}, "mean_basin_volumes_Å3": {"Fe": 9.8, "Rh": 14.6, "Cu": 10.4}}, "ground_state": {"method": "r²SCAN", "program": "our DFT code", "energy_above_hull_meV_per_atom": 44, "magnetic_order": "antiferromagnetic", "kind_of_order_is_decided_in_this_method": false}, "notes_on_the_results": {"notes": ["The remaining notes are on the crystal's structure and ground state.", "The magnetic order is undecided, since the lowest states are too close to rank with confidence.", "Relaxing the crystal in its magnetic order failed or led to another order, so its structure is not its own minimum."]}, "run_times": {"this_property": ["Our DFT code, r²SCAN single point with Bader charges (12 atoms, 486 k-points, spin-polarised): 59 s on 16 vCPUs (AMD EPYC)."]}}